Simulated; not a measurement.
{"formula": "BaAlGeF", "space_group": "P4/nmm", "property": "Seebeck coefficient against doping and temperature", "of": {"carriers": "electrons"}, "method": {"name": "Boltzmann equation at a constant relaxation time, on r²SCAN's bands with spin–orbit coupling", "program": "The DFT code and BoltzTraP2 26.3.1", "known_error": "In our tests on six undoped semimetals at 300 K, it had the wrong sign in four, and missed the measured coefficients by 9 to 177 μV/K. In later tests with the DFT code on ScAs and WSi₂, whose bands overlap by over 1 eV, it had the right signs, and missed their small coefficients by up to 7 μV/K. Our only test on a doped crystal whose bands overlap by over 0.1 eV in r²SCAN was Cu₃SbSe₄, which is really a semiconductor, and there it missed measured coefficients by up to 340 μV/K."}, "notes": ["BoltzTraP2 interpolated the bands from 528 k-points that symmetry leaves distinct, and misses further points near the edges by about 2 meV.", "Each mass is that of one parabolic band with as many electrons and the same conductivity or Seebeck coefficient. Those are of the electrons alone, and count the undoped crystal's own among them.", "While one sign of carrier conducts, the coefficient depends on how the relaxation time changes with energy, and not on its length. The second set of values has scattering in proportion to the density of states, which in doped crystals missed measurements by more, nearly always falling short, and sometimes had the wrong sign. Among undoped semimetals it had the measured sign in CoSi, NbP, NbAs, TaAs and ScAs, but on r²SCAN's bands not in Fe₂VAl.", "Doping only moves the Fermi level in the static crystal's bands, which is crude at 10²¹ per cm³. Phonon drag and polarons are left out, and whether the crystal can be so doped or so heated isn't calculated."], "caution": "Some of these results are doubtful; see the notes after them.", "structure": {"origin_choice": 2, "cell": {"a": 4.227, "c": 9.894}, "sites": [["Ba", "2c", 0.25, 0.25, 0.3418], ["Al", "2a", 0.75, 0.25, 0], ["Ge", "2c", 0.25, 0.25, 0.8452], ["F", "2b", 0.75, 0.25, 0.5]], "relaxed_in": "r²SCAN", "starting_structure": "a calculated one from the Materials Project"}, "values": {"net_doping_per_cm3": [1e+18, 1e+19, 1e+20, 1e+21], "seebeck_coefficient_microvolt_per_K": {"300 K": [19, 18, 10, -19], "600 K": [33, 32, 25, -36], "900 K": [34, 34, 26, -49]}, "seebeck_coefficient_with_scattering_by_density_of_states_microvolt_per_K": {"300 K": [-20, -22, -41, 3], "600 K": [-40, -42, -53, -5], "900 K": [-43, -44, -50, -18]}, "seebeck_coefficient_by_axis_microvolt_per_K": {"a": {"300 K": [19, 18, 10, -19], "600 K": [33, 32, 25, -36], "900 K": [34, 34, 26, -49]}, "c": {"300 K": [13, 12, 11, -41], "600 K": [38, 37, 29, -50], "900 K": [41, 40, 29, -53]}}, "conductivity_over_relaxation_time_1e18_per_ohm_m_s": {"300 K": [39, 39, 38, 66], "600 K": [43, 43, 42, 66], "900 K": [48, 47, 46, 67]}, "conductivity_over_relaxation_time_by_axis_1e18_per_ohm_m_s": {"a": {"300 K": [58, 58, 56, 98], "600 K": [65, 65, 62, 99], "900 K": [71, 71, 69, 100]}, "c": {"300 K": [0.29, 0.29, 0.29, 0.73], "600 K": [0.32, 0.32, 0.31, 0.68], "900 K": [0.36, 0.36, 0.35, 0.65]}}, "undoped_seebeck_coefficient_microvolt_per_K": {"300 K": 19, "600 K": 33, "900 K": 34}, "undoped_seebeck_coefficient_with_scattering_by_density_of_states_microvolt_per_K": {"300 K": -20, "600 K": -40, "900 K": -43}, "undoped_seebeck_coefficient_by_axis_microvolt_per_K": {"a": {"300 K": 19, "600 K": 33, "900 K": 34}, "c": {"300 K": 13, "600 K": 38, "900 K": 41}}, "undoped_conductivity_over_relaxation_time_1e18_per_ohm_m_s": {"300 K": 39, "600 K": 43, "900 K": 48}, "undoped_conductivity_over_relaxation_time_by_axis_1e18_per_ohm_m_s": {"a": {"300 K": 58, "600 K": 65, "900 K": 71}, "c": {"300 K": 0.29, "600 K": 0.32, "900 K": 0.36}}, "undoped_carriers_of_each_sign_per_cm3": {"300 K": 1.2e+20, "600 K": 1.9e+20, "900 K": 2.5e+20}, "fermi_level_above_the_conduction_band_bottom_eV": {"300 K": [0.09, 0.09, 0.11, 0.48], "600 K": [0.1, 0.1, 0.12, 0.47], "900 K": [0.11, 0.11, 0.14, 0.47]}, "conductivity_mass_in_electron_masses": {"300 K": [0.14, 0.14, 0.17, 0.43], "600 K": [0.22, 0.22, 0.24, 0.43], "900 K": [0.28, 0.28, 0.29, 0.42]}, "seebeck_mass_in_electron_masses": {"300 K": [0.59, 0.59, 0.53, 0.63], "600 K": [0.51, 0.5, 0.47, 0.61], "900 K": [0.48, 0.48, 0.46, 0.59]}, "highest_power_factor_over_relaxation_time_1e10_W_per_m_K2_s": {"300 K": 2.3, "600 K": 8.6, "900 K": 16}, "doping_at_that_power_factor_per_cm3": {"300 K": 1e+21, "600 K": 1e+21, "900 K": 1e+21}, "seebeck_coefficient_at_that_power_factor_microvolt_per_K": {"300 K": -19, "600 K": -36, "900 K": -49}, "overlap_of_these_bands_eV": 0.11}, "ground_state": {"method": "r²SCAN", "program": "dft", "energy_above_hull_meV_per_atom": 0, "magnetic_order": "none"}, "notes_on_the_results": {"notes": ["The undoped crystal's own electrons and holes change the coefficient by 10 μV/K or more up to 10²⁰ per cm³ at 300 K, up to 10²⁰ at 600 K and up to 10²⁰ at 900 K, and the second set's often at heavier doping and lower temperature too. Those values, of which some even have their sign reversed, hang on the overlap, and on giving electrons and holes the same relaxation time. r²SCAN can close a real gap. HSE06 gives these bands no gap.", "The bands have an overlap of 0.11 eV, against an overlap of 0.17 eV without spin–orbit coupling. A narrow gap or an overlap can change much with the method, and these results with it.", "Within 0.3 eV of their bottom, the conduction bands have minima at a point near k = (0.06, 0.05, 0) (4 valleys). Here k is in the reciprocal axes of the conventional cell. Valleys with a barrier of under 15 meV between them count as one.", "If the real crystal has a gap, even HSE06 may leave it too narrow or closed, since the structure was relaxed without one, which can move the bonds that set it.", "The undoped values hang on the overlap, and the coefficient above all on the assumption that electrons and holes have the same relaxation time. At 300, 600 and 900 K the two sets disagree even in its sign, so the bands alone don't settle it.", "The values without an axis are for grains of all orientations side by side. It can conduct under 5% as well along c as it does at best, so the coefficient there is of little use, and a few carriers of the other sign can set it.", "The highest power factor is sought among the dopings of 10¹⁷ to 10²¹ per cm³ that give the coefficient the carriers' own sign, and leave the Fermi level within 0.5 eV of the overlap. At 300, 600 and 900 K it is still rising at one of those limits. At 300, 600 and 900 K its coefficient is under 100 μV/K in size, so the carriers' own conduction of heat would leave a poor thermoelectric.", "The remaining notes are on the crystal's structure and ground state.", "The ground state's bands, in r²SCAN, touch or overlap only slightly, and that functional can close a real gap."]}, "run_times": {"this_property": ["r²SCAN+SOC single point with band energies, 4 runs (8 atoms, 294 k-points): from 11 s (bands at 40 k-points) to 32 s (bands at 258 k-points) on 16 vCPUs (AMD EPYC), summing to 79 s.", "BoltzTraP2, band interpolation and Boltzmann transport (8 atoms, 6 bands, 528 irreducible k-points): 20 s on 4 vCPUs (AMD EPYC).", "BoltzTraP2, band interpolation and search for valleys (8 atoms, 6 bands, 528 irreducible k-points): 20 s on 4 vCPUs (AMD EPYC).", "Together these used 24 vCPU-minutes."]}}